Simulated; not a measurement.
{"formula": "BaSbO2F", "space_group": "Cmcm", "property": "point defect", "of": {"defect": "O vacancy"}, "method": {"name": "r²SCAN supercell at one k-point, searched from several starting structures in PBEsol, corrected for its size, and set against HSE06's band edges", "program": "VASP 6.6.1, with our DFT code for the band edges and the permittivity, and pydefect 0.10.1 for the correction", "known_error": "Seven anion vacancies' levels were 0.6 eV from measured ones on average; formation energies were 0.5 eV off for Schottky and Frenkel pairs, nearly all in halides, and a like calculation of neutral oxygen vacancies was 0.8 eV off."}, "notes": ["Only the nearest neighbours are listed, so longer bonds may be left out.", "The remaining notes are on the crystal's structure and ground state.", "The gap in r²SCAN is typically 20 to 30% too narrow, by our tests."], "caution": "Some of these results are doubtful; see the notes after them.", "values": {"stable_charges": null, "transition_levels": null, "formation_energy_with_fermi_level_at_valence_band_top_eV": null, "formation_energy_with_fermi_level_in_mid_gap_eV": null}, "structure": {"cell": {"a": 5.56, "b": 12.583, "c": 5.328}, "sites": [["Ba", "4c", 0, 0.1456, 0.25], ["Sb", "4c", 0, 0.4282, 0.25], ["O", "8e", 0.2735, 0, 0], ["F", "4c", 0, 0.7573, 0.25]], "relaxed_in": "r²SCAN", "starting_structure": "a calculated one from the Open Quantum Materials Database"}, "ground_state": {"method": "r²SCAN", "program": "our DFT code", "energy_above_hull_meV_per_atom": 86, "magnetic_order": "none"}, "notes_on_the_results": {"notes": ["Charges from +2 to −2 were calculated, in a supercell of 60 atoms whose images lie 10.7 Å apart. There, at one mean-value k-point, away from Γ, VASP relaxed 13 defect structures with PBEsol, and then, with r²SCAN, the best at each charge that the defect held. A relaxation stops, often at its first step in the second functional, once it is predicted to gain under 4 meV more in the first or 8 meV in the second, and that gain is counted. One that runs out of steps may have up to 50 meV left. The size correction (after Kumagai and Oba) uses a static permittivity taken as 13 to 200 by axis. In our DFT code's perturbation theory with r²SCAN a polar vibration is too near zero in frequency to fix the permittivity, and that vibration is taken as real and very soft.", "The band edges are HSE06's, by our DFT code, 4.0 eV apart. Aligned by the mean electrostatic potential, HSE06's valence-band top lies 0.45 eV below r²SCAN's, and its conduction-band bottom 0.28 eV above r²SCAN's, whose gap is 3.27 eV with the supercell's settings. These values leave out spin–orbit coupling, which hardly changes the ground state's gap. Unless it is said below, a deep level stays put while those edges move, so its depth changes by that edge's shift.", "The defect's levels aren't settled, since at a charge of −1 and −2 the whole cell rearranged. Started from the same rearrangement, the perfect supercell gains nothing that matters in PBEsol, so the rearrangement is the defect's own, and reaches too far for this cell.", "The study goes on without counting those runs of the defect, so none of the numbers below is settled. That leaves no calculated state at a charge of −1 and −2, though one there may be stable. It may lie far lower, so any formation energy below may be far too high, and any charge beyond those that were calculated is a guess. As the Fermi level rises through the gap, the defect's charge goes from +2 to 0. (+2/0) lies 2.02 eV above the valence-band top and 1.98 eV below the conduction-band bottom. It takes more than one electron at once (negative U), and there the charge +1 lies 0.31 eV higher.", "At a charge of +2, one F atom nearby moves 1.0 Å towards the site, and then has 1 Sb at 2.40 Å, 1 O at 2.79 Å and 3 Ba at 2.80 to 3.02 Å, while 3 other F atoms move 0.7 to 1.0 Å towards the site. At a charge of 0, its 2 nearest Sb (at first 2.04 Å away) move by up to 0.2 Å inwards.", "Formation energy, not settled: 1.37 eV with the Fermi level in mid-gap (−2.63 eV at the valence-band top and 1.41 eV at the conduction-band bottom), under the conditions of growth that favour the defect most, with a chemical potential, counted from the element at 0 K, of −2.43 eV for O, in equilibrium with elemental Sb, solid BaSb₂O₄ (structure by analogy) and solid Ba₂Sb₂O₅ from the Materials Project. Under the conditions that favour it least, it costs 0.04 eV more. Where the energy is below zero, the defect would form until it had moved the Fermi level. These energies put the crystal 86 meV per atom above its competing phases of other formulas, so it is taken as level with them, which narrows the chemical potentials' range or fixes them.", "At a charge of +1 the defect can capture an electron from the conduction-band bottom, which frees 2.29 eV. Its luminescence isn't settled, since its levels aren't, so these numbers are only for information. The atoms then move, by 15.9 amu^½ Å in mass-weighted distance, and give 1.52 eV to phonons, so the emission peaks at 0.78 eV. Of that relaxation, 0.50 eV is the correction for the cell's size, mostly for the ions' polarisation beyond it. The motion and its forces are only those within the cell. By the forces that set off that motion, the phonons' mean energy is 32 meV, and so the Huang–Rhys factor is 48. That makes the band 0.52 eV wide at half its height in the cold, and 0.70 eV at 300 K. The two states' parabolas cross 0.10 eV up, which is the classical barrier to capture without light. Any error in HSE06's gap passes into these energies. This capture is at the level (+1/0), 1.71 eV above the valence-band top and 2.29 eV below the conduction-band bottom. That isn't among the levels above, since the state at a charge of +1 misses being stable by 0.31 eV where it comes nearest. In that state, with one unpaired electron and 49% of the atoms' spin on one Sb, its 2 nearest Sb (at first 2.04 Å away) move by up to 0.3 Å outwards and 0.2 Å inwards.", "At a charge of −1 and −2 at least one starting structure didn't settle, or rearranged the whole cell, and is left out.", "These further numbers aren't settled. States at a charge of −1 and −2 aren't counted, since the whole cell rearranged. If they are counted, then by r²SCAN's own states, at +2, +1, 0, −1 and −2, (0/−1) lies 0.36 eV below the conduction-band bottom, and the uncounted state at a charge of −2 misses being stable by 0.35 eV. A carrier in a wide orbital is counted from its band edge there, and moves with it from r²SCAN to HSE06. The energy of so spread an electron depends on the cell. At its one k-point, the perfect crystal's lowest empty level lies 0.16 eV above the conduction-band bottom."]}, "run_times": {"this_property": ["Our DFT code, r²SCAN single point (10 atoms, 48 k-points): 17 s on 4 vCPUs (Intel Xeon).", "Our DFT code, HSE06 single point with band energies (10 atoms, 36 k-points, bands at 2 k-points): 81 s on 16 vCPUs (Intel Xeon).", "Our DFT code, r²SCAN single point with band energies (10 atoms, 162 k-points, bands at 4 k-points): 19 s on 4 vCPUs (Intel Xeon).", "Our DFT code, r²SCAN DFPT Γ-point phonons, permittivity and Born charges with their ground state (10 atoms, 48 k-points, further k-points of its own for the field's response): 20 s on 16 vCPUs (Intel Xeon).", "pydefect, finite-size charge corrections, 14 runs: 2 to 5 s each on 4 vCPUs, summing to 47 s.", "Its runs, timed or not, include those on the perfect crystal, and any on an element, but not those behind its hull of competing phases."]}}